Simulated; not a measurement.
{"formula": "MnSi2", "space_group": "P4/mmm", "property": "orbital make-up of the electronic states", "method": {"name": "r²SCAN, with Löwdin's projections of the states", "program": "our DFT code", "known_error": "In our tests on 61 crystals, our DFT code and VASP agreed within 0.05 eV on a centre and 1 point on a share nine times in ten, but another choice of orbitals often changes a share by 10 to 60% of itself, and typically moves a centre by 0.1 eV, or by 0.3 for an early metal's d and 0.7 for a metal's p."}, "notes": ["Our DFT code projects the states on free atoms' orbitals, made orthogonal by Löwdin's method, and our own script averages over energy, so counts and shares are approximate.", "A shell's centre is the mean energy of the middle 80% of its filled states, over all its element's atoms, and its marks are the means around their 10% and 90% points. Its count includes its share of the bonds, so a formally empty shell has one too.", "Energies are from the Fermi level, and states are counted down to −12 eV, or −17 for Si 3p. A shell may have gaps between its marks, so its centre is a mean and needn't be a level. Weight in a distant band can pull a mark far out, and the centre too.", "Densities of states are of both spins, and are converged to about 5%, except beside narrow peaks and in dips. Those at the Fermi level are averaged over about 0.1 eV, so beside a steep edge they take in its tail.", "The rest of the states lies in shells that aren't named, such as most elements' outer s, or in no orbital, as between the atoms. Most metals' empty p shells aren't projected on, so their neighbours' counts and shares take in part of that weight.", "The remaining notes are on the crystal's structure and ground state.", "r²SCAN can give a metal moments that are too large, or that the real one lacks, and can choose the wrong order."], "structure": {"cell": {"a": 2.738, "c": 5.118}, "sites": [["Mn", "1a", 0, 0, 0], ["Si", "2h", 0.5, 0.5, 0.2701]], "relaxed_in": "r²SCAN", "starting_structure": "a calculated one from the Alexandria database"}, "values": {"filled_shells": {"Mn 3d": {"electrons_per_atom": 6.2, "centre_eV": -2.35, "lower_mark_eV": -5.6, "upper_mark_eV": -0.8}, "Si 3p": {"electrons_per_atom": 2.8, "centre_eV": -4.87, "lower_mark_eV": -9.8, "upper_mark_eV": -1.8}}, "states_at_the_fermi_level_per_eV_per_atom": 0.35, "mean_states_per_eV_per_atom_in_ranges_from_the_fermi_level": {"−1.5 to 0 eV": 0.6, "−0.3 to 0 eV": 0.23, "0 to 0.3 eV": 0.58, "0 to 1.5 eV": 0.44}, "shares_at_the_fermi_level_percent": {"Mn 3d": 78, "Si 3p": 17, "the rest": 5}, "states_at_the_fermi_level_per_eV_per_atom_of_its_element": {"Mn 3d": 0.82, "Si 3p": 0.09}}, "ground_state": {"method": "r²SCAN", "program": "our DFT code", "energy_above_hull_meV_per_atom": 44, "magnetic_order": "antiferromagnetic"}, "notes_on_the_results": {"notes": ["Within 1.5 eV of the Fermi level the density of states, per eV and atom and averaged over about 0.1 eV, is highest (1.13) at −1.35 eV. It stays above half of that from −2.33 to −0.88 eV, which reaches beyond those 1.5 eV. Within 1.5 eV of the Fermi level it is lowest (0.19) at −0.30 eV."]}, "run_times": {"this_property": ["Our DFT code, r²SCAN single point with density of states (6 atoms, 676 k-points, 4,032-point k-mesh for the density of states, spin-polarised): 16 s on 16 vCPUs (AMD EPYC)."]}}